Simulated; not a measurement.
{"formula": "Tl2PbZrTe4", "space_group": "C2/c", "property": "Bader charges", "method": {"name": "r²SCAN+rVV10, with Bader's analysis of the density", "program": "our DFT code", "known_error": "In our tests on over 100 crystals, our DFT code's and VASP's mean charges of an element differed by 0.01 e in the median, and by about 0.3 e at most, in perchlorates, where our DFT code's match a calculation with all the electrons."}, "notes": ["Sites are numbered by element in the order of the structure's list, and are given only where an element's atoms differ by 0.05 e or more.", "A Bader charge is not an oxidation state: in a salt it's usually smaller, and in an alloy it also counts how the atoms share the space.", "Our own script averages the atoms' charges, and gives any maximum of the density on a bond between two like atoms of a non-metal or metalloid to those atoms.", "The values leave out spin–orbit coupling.", "The remaining notes are on the crystal's structure and ground state.", "The ground state's two gaps alone don't show whether spin–orbit coupling has inverted the bands.", "Without spin–orbit coupling, the gap in r²SCAN+rVV10 of a compound of Pb, Bi or Po can be far wider than the real one, as it is in PbTe and Bi₂Te₃.", "With spin–orbit coupling a gap in r²SCAN+rVV10 is usually too narrow, unless the bands are inverted, so it needn't be nearer the real one than the gap without."], "values": {"mean_charges_e": {"Tl": 0.48, "Pb": 0.77, "Zr": 1.81, "Te": -0.88}, "charges_of_unlike_sites_e": {"Te1": -0.92, "Te2": -0.84}, "mean_basin_volumes_Å3": {"Tl": 31.5, "Pb": 27.0, "Zr": 15.7, "Te": 40.2}}, "structure": {"cell": {"a": 16.651, "b": 8.986, "c": 7.533, "beta": 108.89}, "sites": [["Tl", "8f", 0.2475, 0.1263, 0.2312], ["Pb", "4e", 0, 0.8777, 0.25], ["Zr", "4e", 0, 0.3744, 0.25], ["Te", "8f", 0.1044, 0.3936, 0.0026], ["Te", "8f", 0.1119, 0.1483, 0.4738]], "relaxed_in": "r²SCAN+rVV10", "starting_structure": "a guess, made by putting other elements into another crystal's structure, and relaxing or resizing it with learned potentials"}, "ground_state": {"method": "r²SCAN+rVV10", "program": "our DFT code", "energy_above_hull_meV_per_atom": 0, "magnetic_order": "none"}, "run_times": {"this_property": ["Our DFT code, r²SCAN+rVV10 single point with Bader charges (16 atoms, 75 k-points): 19 s on 16 vCPUs (Intel Xeon)."]}}